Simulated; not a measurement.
{"formula": "Nb3Sb3O13", "space_group": "Cm", "property": "electric field gradients and quadrupole couplings", "method": {"name": "r²SCAN", "program": "dft", "known_error": "In our tests on 74 crystals, 83 quadrupole couplings of various elements lay typically 10% from the measured ones, and within 25% four times in five, though small ones can be far off."}, "notes": ["The gradients are for atoms at rest. Vzz is the tensor's principal value of largest size. A coupling is the size of eQVzz/h, for the isotope's tabulated quadrupole moment Q (Stone, IAEA, INDC(NDS)-0833, 2021). A site's number counts its element's sites in the structure's order.", "Spin–orbit coupling is left out, which can move the gradients at and beside Sb. In our tests it moved some heavy elements' by next to nothing, and Bi's in Bi₂Se₃ by over half.", "The remaining notes are on the crystal's structure and ground state.", "In a wide-gap oxide of Ti, V, Nb, Ta, Mo or W, the gap in r²SCAN is typically 0 to 15% below the measured edge of absorption, by our tests."], "caution": "Some of these results are doubtful; see the notes after them.", "values": {"sites": {"Nb1": {"Vzz_1e21_V_per_m2": 3.28, "asymmetry": 0.43, "isotope": "93Nb", "quadrupole_coupling_size_MHz": 25.4, "highest_NQR_line_MHz": 4.17}, "Nb2": {"Vzz_1e21_V_per_m2": -14.5, "asymmetry": 0.2, "isotope": "93Nb", "quadrupole_coupling_size_MHz": 113, "highest_NQR_line_MHz": 18.7}, "Sb1": {"Vzz_1e21_V_per_m2": 2.6, "asymmetry": 0.31, "Vzz_axis": "along b", "isotope": "121Sb", "quadrupole_coupling_size_MHz": 34.2, "highest_NQR_line_MHz": 10.1}, "Sb2": {"Vzz_1e21_V_per_m2": -38.8, "asymmetry": 0.46, "Vzz_axis": "at 45° to its shortest bond (to O)", "isotope": "121Sb", "quadrupole_coupling_size_MHz": 510, "highest_NQR_line_MHz": 147}, "O1": {"Vzz_1e21_V_per_m2": 9.01, "asymmetry": 0.06, "isotope": "17O", "quadrupole_coupling_size_MHz": 5.58, "highest_NQR_line_MHz": 1.67}, "O2": {"Vzz_1e21_V_per_m2": -0.62, "asymmetry": 0.5, "isotope": "17O", "quadrupole_coupling_size_MHz": 0.381, "highest_NQR_line_MHz": 0.11}, "O3": {"Vzz_1e21_V_per_m2": 11.0, "asymmetry": 0.61, "isotope": "17O", "quadrupole_coupling_size_MHz": 6.79, "highest_NQR_line_MHz": 1.91}, "O4": {"Vzz_1e21_V_per_m2": 0.59, "asymmetry": 0.73, "isotope": "17O", "quadrupole_coupling_size_MHz": 0.365, "highest_NQR_line_MHz": 0.101}, "O5": {"Vzz_1e21_V_per_m2": 5.86, "asymmetry": 0.06, "isotope": "17O", "quadrupole_coupling_size_MHz": 3.63, "highest_NQR_line_MHz": 1.09}, "O6": {"Vzz_1e21_V_per_m2": 7.4, "asymmetry": 0.43, "isotope": "17O", "quadrupole_coupling_size_MHz": 4.58, "highest_NQR_line_MHz": 1.33}, "O7": {"Vzz_1e21_V_per_m2": -6.03, "asymmetry": 0.95, "isotope": "17O", "quadrupole_coupling_size_MHz": 3.73, "highest_NQR_line_MHz": 0.995}, "O8": {"Vzz_1e21_V_per_m2": -9.69, "asymmetry": 0.79, "isotope": "17O", "quadrupole_coupling_size_MHz": 6.0, "highest_NQR_line_MHz": 1.64}, "O9": {"Vzz_1e21_V_per_m2": -1.77, "asymmetry": 0.55, "isotope": "17O", "quadrupole_coupling_size_MHz": 1.09, "highest_NQR_line_MHz": 0.312}}}, "structure": {"cell": {"a": 13.012, "b": 7.399, "c": 7.472, "beta": 124.83}, "sites": [["Nb", "2a", 0, 0, 0], ["Nb", "4b", 0.2497, 0.2487, 0.5287], ["Sb", "2a", 1.0031, 0, 0.5086], ["Sb", "4b", 0.2533, 0.2625, 0.0884], ["O", "2a", 0.0632, 0, 0.8129], ["O", "2a", 0.3035, 0, 0.5558], ["O", "2a", 0.6778, 0, 0.9969], ["O", "2a", 0.7027, 0, 0.4576], ["O", "2a", 0.9487, 0, 0.1988], ["O", "4b", 0.1228, 0.1908, 0.565], ["O", "4b", 0.1414, 0.1891, 0.1838], ["O", "4b", 0.3707, 0.3137, 0.416], ["O", "4b", 0.3815, 0.3154, 0.8192]], "relaxed_in": "r²SCAN", "starting_structure": "a calculated one from the Materials Project"}, "ground_state": {"method": "r²SCAN", "program": "dft", "energy_above_hull_meV_per_atom": 30, "magnetic_order": "none"}, "notes_on_the_results": {"notes": ["By Löwdin's projections, Sb1's p orbital along the axis of Vzz holds 0.57 electrons, and the two across it 0.58 each on average; Sb2's p orbital along the axis of Vzz holds 0.82 electrons, and the two across it 0.49 each on average. These counts move charge from anions to cations, so they compare only between sites with like neighbours, and to about 0.03 electron. In our tests such counts followed large changes of a gradient, but not always those of about 10%.", "Where the asymmetry is near 1, Vzz's sign and axis say little."]}, "run_times": {"this_property": ["r²SCAN single point with electric field gradients (19 atoms, 5×5×5 k-mesh): 11 s on 16 vCPUs (AMD EPYC).", "r²SCAN single point (19 atoms, 5×5×5 k-mesh): 19 s on 16 vCPUs (AMD EPYC).", "Together these used 8.0 vCPU-minutes."]}}